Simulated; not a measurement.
{"formula": "Ba7Sc(BO3)6", "space_group": "R-3", "property": "relaxed structure and formation energy", "method": {"name": "r²SCAN", "program": "dft", "known_error": "On oxides and halides in our tests, it missed measured formation enthalpies by 0.07 eV per atom and volumes by 1% on average. Its competing phases and elements may have used one too. Put on one zero, their energies agreed within 0.13 meV per atom in nine of ten, but about one magnetic run in fifty ended in another state."}, "notes": ["A learned potential took the relaxation's first steps, and DFT finished it. No distortion of lower symmetry was looked for, except any that an order of spins or orbitals brings, so the crystal may be unstable against one.", "The hull is built from a list of measured and predicted phases of these elements, in the same method. Most of those were relaxed by a learned potential and then loosely by DFT, which in a few left the potential's cell as it was.", "In our tests the cohesive energies of 22 transition metals missed by 0.4 eV per atom on average, and a compound carries its elements' errors in proportion.", "The states at the Fermi level are averaged over about 0.1 eV.", "A label such as Ba1 counts that element's sites, in the structure's order.", "The formation energy is relative to bcc Ba, hcp Sc (ferromagnetic in r²SCAN, unlike the real metal; the moments lower that metal by about 40 meV per Sc atom), α-rhombohedral B and O₂ molecules.", "Our list of phases has no other structure of this formula, so none was compared.", "Without a U, r²SCAN can turn an insulating oxide or halide with moments into a metal.", "r²SCAN can give a metal moments that are too large, or that the real one lacks, and can choose the wrong order."], "caution": "Some of these results are doubtful; see the notes after them.", "structure": {"cell": {"a": 13.128, "c": 9.672}, "sites": [["Ba", "3a", 0, 0, 0], ["Ba", "18f", 0.0434, 0.4691, 0.3052], ["Sc", "3b", 0, 0, 0.5], ["B", "18f", 0.058, 0.1952, 0.2504], ["O", "18f", 0.0026, 0.2532, 0.2019], ["O", "18f", 0.0397, 0.153, 0.3857], ["O", "18f", 0.0452, 0.8661, 0.168]], "relaxed_in": "r²SCAN", "before_relaxation": {"source": "a guess, made by putting other elements into another crystal's structure, and relaxing or resizing it with learned potentials", "space_group": "R-3", "cell": {"a": 13.065, "c": 9.701}, "sites": [["Ba", "3a", 0, 0, 0], ["Ba", "18f", 0.0419, 0.4686, 0.3056], ["Sc", "3b", 0, 0, 0.5], ["B", "18f", 0.0569, 0.1943, 0.2498], ["O", "18f", 0.0019, 0.2529, 0.2005], ["O", "18f", 0.038, 0.1525, 0.3853], ["O", "18f", 0.0441, 0.8665, 0.1694]]}}, "values": {"formation_energy_eV_per_atom": -3.028, "energy_above_hull_meV_per_atom": 9, "cohesive_energy_eV_per_atom": 6.36, "band_gap_eV": 0.0, "states_at_fermi_level_per_eV_per_atom": 0.37, "unenhanced_sommerfeld_coefficient_mJ_per_K2_per_mol_of_atoms": 0.88, "density_g_per_cm3": 4.69, "volume_Å3_per_atom": 15.04, "magnetic_order": "ferromagnetic", "kind_of_order_is_decided_in_this_method": false, "net_moment_μB_per_formula_unit": 1.0, "dimensions_of_bonding": 3, "is_polar": false, "nearest_neighbours_Å": {"B–O": 1.37, "Sc–O": 2.12, "Ba–O": 2.63}, "neighbours": {"Ba1": "6 O at 2.67 Å [BaO₆ octahedron, angles 87 to 93°]", "Ba2": "9 O at 2.63 to 3.19 Å", "Sc": "6 O at 2.12 Å [ScO₆ octahedron, angles 85 to 95°]", "B": "3 O (2 at 1.37 and 1 at 1.39 Å)", "O1": "1 B at 1.37 Å and 4 Ba at 2.79 to 3.19 Å", "O2": "1 B at 1.39 Å, 1 Sc at 2.12 Å (B–O–Sc 141°) and 3 Ba (1 at 2.81, 1 at 2.91 and 1 at 3.04 Å)", "O3": "1 B at 1.37 Å and 3 Ba (1 at 2.63, 1 at 2.67 and 1 at 2.69 Å)"}, "shortest_distances_of_other_pairs_Å": {"Ba–B": 3.12, "Ba–Sc": 3.62}, "lowest_mixture_of_other_formulas": [{"formula": "Ba3Sc(BO3)3", "space_group": "P6_3cm", "share_of_atoms": 0.5, "formation_energy_eV_per_atom": -3.155, "structure_is_from": "the Materials Project"}, {"formula": "Ba3(BO3)2", "space_group": "C2/c", "share_of_atoms": 0.43, "formation_energy_eV_per_atom": -3.026, "structure_is_from": "our own calculations"}, {"formula": "BaB2O4", "space_group": "P2_1/c", "share_of_atoms": 0.055, "formation_energy_eV_per_atom": -2.903, "structure_is_from": "our own calculations"}, {"formula": "O2", "space_group": "C2/m", "share_of_atoms": 0.016, "formation_energy_eV_per_atom": -0.028, "structure_is_from": "the Materials Project"}], "energy_above_that_mixture_meV_per_atom": 9}, "notes_on_the_results": {"notes": ["Through its 6 O, Ba1 shares corners with 12 Ba (Ba–O–Ba 110 to 130°) and 6 B. Through its 9 O, Ba2 shares faces with 2 Ba and 1 Sc, edges with 5 Ba and 3 B, and corners with 6 Ba and 3 B. Through its 6 O, Sc shares faces with 6 Ba, and corners with 6 B. Through its 3 O, B shares edges with 3 Ba, and corners with 4 Ba and 1 Sc.", "The relaxed crystal is itself among the listed phases, one built by analogy with a form of Ba₇SnB₆O₁₈.", "The magnetic order is undecided, since the lowest states are too close to rank with confidence.", "Its Fermi level lies less than 0.1 eV below a gap of about 4.8 eV, with 1 hole between them for every 32 atoms. A functional without exact exchange, or a high symmetry, can spread out a carrier that the real crystal traps."]}, "run_times": {"relaxation_and_ground_state": ["The learned potential PET-MAD, first guess at the structure, which DFT may not use (32 atoms): 11 s on 4 vCPUs (Intel Xeon).", "r²SCAN single point, 11 runs: from 7 s (32 atoms, 54 k-points, light settings) to 39 s (32 atoms, 6×6×6 k-mesh, spin-polarised) on 16 vCPUs (AMD EPYC), summing to 3.4 min.", "r²SCAN relaxation (32 atoms, 100 k-points, spin-polarised, 5 steps): 31 s on 16 vCPUs (AMD EPYC).", "r²SCAN single point (32 atoms, 54 k-points, spin-polarised, light settings): 23 s on 16 vCPUs (AMD EPYC).", "r²SCAN single point with band energies, 3 runs (32 atoms, 6×6×6 k-mesh, spin-polarised): from 35 s (bands at 15 k-points) to 73 s (bands at 89 k-points) on 16 vCPUs (AMD EPYC), summing to 2.5 min.", "Together these used 1.8 vCPU-hours."]}}